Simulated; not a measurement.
{"formula": "La2Pt3Ga4Al", "space_group": "P-4m2", "property": "Bader charges", "method": {"name": "r²SCAN, with Bader's analysis of the density", "program": "our DFT code", "known_error": "In our tests on over 100 crystals, our DFT code's and VASP's mean charges of an element differed by 0.01 e in the median, and by about 0.3 e at most, in perchlorates, where our DFT code's match a calculation with all the electrons."}, "notes": ["Sites are numbered by element in the order of the structure's list, and are given only where an element's atoms differ by 0.05 e or more.", "A Bader charge is not an oxidation state: in a salt it's usually smaller, and in an alloy it also counts how the atoms share the space.", "Our own script averages the atoms' charges, and gives any maximum of the density on a bond between two like atoms of a non-metal or metalloid to those atoms.", "Electrons between the atoms, as in an electride, count as an atom's unless the density has a maximum there.", "The values leave out spin–orbit coupling."], "values": {"mean_charges_e": {"La": 1.63, "Pt": -1.5, "Ga": 0.03, "Al": 1.16}, "charges_of_unlike_sites_e": {"Pt1": -1.46, "Pt2": -1.53, "Ga1": 0.44, "Ga2": 0.43, "Ga3": -0.39}, "mean_basin_volumes_Å3": {"La": 21.4, "Pt": 25.5, "Ga": 16.4, "Al": 11.8}}, "structure": {"cell": {"a": 4.287, "c": 10.708}, "sites": [["La", "2g", 0, 0.5, 0.2557], ["Pt", "1a", 0, 0, 0], ["Pt", "2g", 0, 0.5, 0.6284], ["Ga", "1c", 0.5, 0.5, 0.5], ["Ga", "1d", 0, 0, 0.5], ["Ga", "2g", 0, 0.5, 0.8627], ["Al", "1b", 0.5, 0.5, 0]], "relaxed_in": "r²SCAN", "starting_structure": "a calculated one from the Alexandria database"}, "ground_state": {"method": "r²SCAN", "program": "our DFT code", "energy_above_hull_meV_per_atom": 51, "magnetic_order": "none"}, "run_times": {"this_property": ["Our DFT code, r²SCAN single point with Bader charges (10 atoms, 432 k-points): 44 s on 4 vCPUs (AMD EPYC)."]}}